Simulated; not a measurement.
{"series": "Hf on Nb's site in different crystals", "what_changes": "the host, in order of its band gap", "about": "These values are gathered from the members' own records, and the series may have further members that aren't given here. A pair of members is compared in the methods that have both. The methods disagree on it if two put it in opposite orders, each by more than any stated margin, and it's otherwise too close to tell if one is within that margin. Signs are counted likewise. A percentage is null where the mean size is within the margin. Agreement between methods doesn't show that they're right.", "quantities": [{"quantity": "the donor level, at which it stops being positive, in eV below the conduction-band bottom", "methods_and_checks": ["Each member is one guest atom in a supercell at one k-point, corrected for the cell's size, and usually by a larger cell in r²SCAN, which in narrow gaps has four. With VASP its structures were searched for in PBEsol and relaxed in r²SCAN, with rVV10 where that is named. The hybrids HSE06 and DD-RSH-CAM, in our DFT code, start mainly from those and from each other's, and r²SCAN's levels are set against HSE06's band edges, so the three aren't independent. Spin–orbit coupling is left out. Where an element has several sites, members may be on different ones. A value that isn't settled is left out, and the members' own records have further doubts. On 104 measured levels r²SCAN was 14% of the gap off on average, which passed our mark. It missed on 3d metals on a site and in Ge. On 105 measured levels HSE06 was 13% of the gap off on average, which passed our mark. It missed on 3d metals on a site, on interstitials and in Ge. On 98 measured levels DD-RSH-CAM was 16% of the gap off on average, which passed our mark. It missed on 3d metals on a site, on interstitials, in Ge, on single acceptors, on interstitial hydrogen and on 3d metals. The tests of the method as it's run here weren't blind: the calculation, and our rules for which values count, were refined after results on those cases had been seen, though nothing was fitted to them. In earlier blind tests against measurement, all three passed our mark on hydrogen and missed it on single donors, and r²SCAN passed it on 3d metals and missed it on single acceptors. A level in the gap is never negative, so the tally of signs says nothing here."], "members": [{"member": "Nb2O5 (C2/c)", "note": "It is (+1/−1) in r²SCAN and HSE06.", "r²SCAN": 2.97, "HSE06": 2.99, "DD-RSH-CAM": 3.26}, {"member": "LiNbO3 (R3c)", "note": "It is (+1/−1) in each method.", "r²SCAN": 3.88, "HSE06": 3.87, "DD-RSH-CAM": 4.21}], "agreement": {"margin": 0.05, "all methods": {"on_each_member's_sign": {"agree": 2, "disagree": 0}, "on_each_pair's_order": {"agree": 1, "disagree": 0}}, "HSE06 against r²SCAN": {"on_each_member's_sign": {"agree": 2, "disagree": 0}, "on_each_pair's_order": {"agree": 1, "disagree": 0}, "mean_difference": 0.005, "mean_absolute_difference_as_percent_of_the_mean_size": 0.4, "mean_absolute_difference_in_changes_between_members_as_percent_of_their_mean_size": 3.3}, "DD-RSH-CAM against r²SCAN": {"on_each_member's_sign": {"agree": 2, "disagree": 0}, "on_each_pair's_order": {"agree": 1, "disagree": 0}, "mean_difference": 0.31, "mean_absolute_difference_as_percent_of_the_mean_size": 9.1, "mean_absolute_difference_in_changes_between_members_as_percent_of_their_mean_size": 4.4}}}, {"quantity": "the acceptor level, at which it turns negative, in eV above the valence-band top", "methods_and_checks": ["Each member is one guest atom in a supercell at one k-point, corrected for the cell's size, and usually by a larger cell in r²SCAN, which in narrow gaps has four. With VASP its structures were searched for in PBEsol and relaxed in r²SCAN, with rVV10 where that is named. The hybrids HSE06 and DD-RSH-CAM, in our DFT code, start mainly from those and from each other's, and r²SCAN's levels are set against HSE06's band edges, so the three aren't independent. Spin–orbit coupling is left out. Where an element has several sites, members may be on different ones. A value that isn't settled is left out, and the members' own records have further doubts. On 104 measured levels r²SCAN was 14% of the gap off on average, which passed our mark. It missed on 3d metals on a site and in Ge. On 105 measured levels HSE06 was 13% of the gap off on average, which passed our mark. It missed on 3d metals on a site, on interstitials and in Ge. On 98 measured levels DD-RSH-CAM was 16% of the gap off on average, which passed our mark. It missed on 3d metals on a site, on interstitials, in Ge, on single acceptors, on interstitial hydrogen and on 3d metals. The tests of the method as it's run here weren't blind: the calculation, and our rules for which values count, were refined after results on those cases had been seen, though nothing was fitted to them. In earlier blind tests against measurement, all three passed our mark on hydrogen and missed it on single donors, and r²SCAN passed it on 3d metals and missed it on single acceptors. A level in the gap is never negative, so the tally of signs says nothing here."], "members": [{"member": "Nb2O5 (C2/c)", "note": "It is (+1/−1) in r²SCAN and HSE06.", "r²SCAN": 1.09, "HSE06": 1.09, "DD-RSH-CAM": 1.69}, {"member": "LiNbO3 (R3c)", "note": "It is (+1/−1) in each method.", "r²SCAN": 1.15, "HSE06": 1.26, "DD-RSH-CAM": 1.99}], "agreement": {"margin": 0.05, "all methods": {"on_each_member's_sign": {"agree": 2, "disagree": 0}, "on_each_pair's_order": {"agree": 1, "disagree": 0}}, "HSE06 against r²SCAN": {"on_each_member's_sign": {"agree": 2, "disagree": 0}, "on_each_pair's_order": {"agree": 1, "disagree": 0}, "mean_difference": 0.055, "mean_absolute_difference_as_percent_of_the_mean_size": 4.9, "mean_absolute_difference_in_changes_between_members_as_percent_of_their_mean_size": 183.3}, "DD-RSH-CAM against r²SCAN": {"on_each_member's_sign": {"agree": 2, "disagree": 0}, "on_each_pair's_order": {"agree": 1, "disagree": 0}, "mean_difference": 0.72, "mean_absolute_difference_as_percent_of_the_mean_size": 64.3, "mean_absolute_difference_in_changes_between_members_as_percent_of_their_mean_size": 400.0}}}, {"quantity": "formation energy from the elements at 0 K, with the Fermi level in mid-gap, in eV", "methods_and_checks": ["The guest comes from its element at 0 K, and any atom that it replaces returns to its own, so no compound limits their chemical potentials. The Fermi level is in the middle of HSE06's gap, and each method has its own lowest charge there. The elements have r²SCAN's structures and magnetic orders in each method, but for weak moments and moves worth under 0.05 eV, and any change that r²SCAN found in a larger supercell is added in each. Unless it's noted otherwise, the r²SCAN and rev-vdW-DF2 values are VASP's, shifted by our DFT code's difference from it on single points in r²SCAN. The HSE06 value comes from the same code and supercells as its levels, with no dispersion forces. The rev-vdW-DF2 value comes from single points in VASP on r²SCAN's structures and spins, at each charge within 0.5 eV of the lowest in r²SCAN. HSE06's and rev-vdW-DF2's formation energies haven't been checked against measurements."], "members": [{"member": "Nb2O5 (C2/c)", "note": "HSE06's value rests on elemental Hf and Nb, and a hybrid is poorly suited to a metal with partly filled d bands. The shift of VASP's values is 0.76 eV upwards.", "r²SCAN": -0.85, "HSE06": -0.83, "rev-vdW-DF2": -0.74}, {"member": "LiNbO3 (R3c)", "note": "HSE06's value rests on elemental Hf and Nb, and a hybrid is poorly suited to a metal with partly filled d bands. The shift of VASP's values is 0.85 eV upwards.", "r²SCAN": -0.83, "HSE06": -0.8, "rev-vdW-DF2": -0.72}], "agreement": {"margin": 0.1, "all methods": {"on_each_member's_sign": {"agree": 2, "disagree": 0}, "on_each_pair's_order": {"agree": 0, "disagree": 0, "too_close_to_tell": 1}}, "HSE06 against r²SCAN": {"on_each_member's_sign": {"agree": 2, "disagree": 0}, "on_each_pair's_order": {"agree": 0, "disagree": 0, "too_close_to_tell": 1}, "mean_difference": 0.025, "mean_absolute_difference_as_percent_of_the_mean_size": 3.0, "mean_absolute_difference_in_changes_between_members_as_percent_of_their_mean_size": null}, "rev-vdW-DF2 against r²SCAN": {"on_each_member's_sign": {"agree": 2, "disagree": 0}, "on_each_pair's_order": {"agree": 0, "disagree": 0, "too_close_to_tell": 1}, "mean_difference": 0.11, "mean_absolute_difference_as_percent_of_the_mean_size": 13.1, "mean_absolute_difference_in_changes_between_members_as_percent_of_their_mean_size": null}}}]}